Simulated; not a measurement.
{"property": "formation energy and charge levels of a defect in a 2D semiconductor or insulator", "host": "monolayer MoTe₂ (2H)", "formula": "MoTe2", "defect": "Fe on a site of Mo beside an adatom of H", "symbol": "Fe_Mo–H_ad", "series": ["Atoms on a site of Mo, beside an adatom of H, in monolayer MoTe₂, with what is put in changing", "Monolayers with Fe on the site of a cation beside H as an adatom, with the host changing"], "method": "Plane-wave PAW DFT in our DFT code, on a free-standing monolayer that repeats only in its plane, with no symmetry and no vibrations. r²SCAN+rVV10 made 126 rough relaxations in a cell of 36 sites at one k-point, from different sites, remade bonds, random moves and net spins, and from the lowest neutral shapes among 120 relaxations in a learned potential. The search had no starts from the learned potential PET-MAD. In 3,051 other cases its starts gave a neutral form over 0.1 eV (4% of a typical gap) below the other first starts' in 1.0%, and such a form of another defect in 2.4%. That test covered only neutral states. r²SCAN+rVV10 relaxed the lowest few at each charge in the main cell of 108 sites at Γ, and HSE06, which has no dispersion here, relaxed the lowest few of those, and each charge's shape at the next. r²SCAN+rVV10 also tried HSE06's lowest. rev-vdW-DF2 relaxed only r²SCAN+rVV10's lowest, or failing that HSE06's. Each of these three functionals has its own lattice, which is held. Forces were brought under 0.025 eV/Å. The charges from −2 to +2 were tried. The screened hybrid is a single point on HSE06's structure. It is r²SCAN with a share of exact exchange that follows the sheet's calculated screening, from 5% at short range to 100% at long range. Spin–orbit coupling is only in the values that name it, which are single points with any moment along the normal. Each listed charge's lowest state in the main cell was tested by our DFT code's search for lower electronic states. A charged cell is corrected to a lone defect by our own form of the dielectric-slab correction (after Komsa and others, Phys. Rev. X 4, 031044), with r²SCAN+rVV10's static polarisabilities and the far atoms' potentials.", "lab_check_and_known_error": "This kind missed its lab check for levels, sites and ionisation energies, and passed it for the type of doping. The levels were measured by tunnelling in Mo and W dichalcogenides on substrates, while these sheets are free, and are themselves uncertain by 0.1 to 0.35 eV. With spin–orbit shifts added, HSE06's one-electron levels missed 21 measured depths by 0.30 eV on average (14% of the gap, against a mark of 10%), mostly by being shallower, and ordered 87% of clearly different pairs rightly. Its charge transition levels missed 12 by 0.29 eV (15%), the screened hybrid's by 0.27 (14%), and both ordered only 55% rightly. HSE06 had the measured type of doping in 24 of 26 cases, and the site, shape or spin in 10 of 14, some of them measured on thicker crystals, and two hosts' ionisation energies missed by 3% on average. Before doubtful measurements were set aside those were 25 of 29, 10 of 15 and, for three hosts, 6%. No formation energy was checked against a measurement. In r²SCAN+rVV10, and mostly in Mo and W dichalcogenides, a cell about twice as large moved formation energies and levels by 0.02 eV on average (under 1% of the mean energy or gap), though a shallow carrier's can move by 0.2. In that functional VASP repeated 49 formation energies to 0.02 eV on average (0.7% of their mean size), and 99 levels to under 0.01 eV (0.3% of the gap). In 59 cases from across this kind, a search with three times the starts found an HSE06 state that was over 0.1 eV lower (4% of a typical gap) at 10 of 195 charges, by up to 0.85 eV, though at none in a Mo or W dichalcogenide.", "definitions": "A defect counts as named while its guests stay near their sites and no other atom leaves its own by most of a bond. Other defects of the same atoms, such as swaps, weren't searched in full. Charge transition levels are thermodynamic, between the lowest shapes and spins found at each charge, and include the weakly screened energy of charging a sheet in vacuum. Of the band gaps, only the screened hybrid's and G₀W₀'s have that energy too, so a level just beyond another method's edge (a negative depth) can be inside a free sheet's gap. The screened hybrid's depths can be a few tenths of an eV too large, as its gap is mostly wider than G₀W₀'s and lacks spin–orbit coupling. A substrate or a dielectric would narrow the gap, and make donors and acceptors shallower. A carrier spreads over the cell if its mean weight on the outer half of the atoms is over 60% of that on all. A charge that is only such a carrier isn't counted, and a method that doesn't hold a charge has no value for its levels. A defect that is positive at mid-gap acts as a donor, and one that is negative as an acceptor, while a neutral one may still be a deep trap. There two charges are given where a level lies within 0.1 eV, and a neutral defect's spread carrier counts as given up. The screening length is 2π times the in-plane polarisability. One-electron levels are Kohn–Sham eigenvalues above that method's valence band, aligned by the far atoms with no charge correction. They're among the ten bands on either side of the last filled one, less those that spread over the cell. Without spin or spin–orbit coupling each holds two electrons. HSE06's solid reservoirs have r²SCAN+rVV10's cells, which are scaled to its own minimum unless they hold layers, chains or molecules. In a limit that is rich in one of the host's elements, the monolayer sets the other's, and no further compound is considered. A method in which the monolayer is unstable against its elements has no such limits. Heights count from the bent sheet, and nearest atoms are in Å from the defect's middle, with z along the normal. Moments are Hirshfeld's. A small v is a vacancy.", "notes": ["The functionals differ over magnetic metals, and HSE06 suits them least, so formation energies from metallic Fe are less sure, though the levels don't rest on that. In HSE06, r²SCAN+rVV10 and rev-vdW-DF2 that metal has 2.9, 2.6 and 2.1 μB, and a cohesion of 3.3, 4.9 and 5.0 eV an atom.", "In HSE06 and r²SCAN+rVV10 neutral Fe_Mo–H_ad is metastable, since the same atoms are lower as another defect, which is described at the end. No barrier between them was calculated, and no other neutral value is of that form.", "Fe_Mo–H_ad(+1) has opposed moments in HSE06, which favours them, so it may be a broken-symmetry stand-in for the true spin state. Its largest moment is 2.7 μB there, and 2.1 in r²SCAN+rVV10.", "Fe_Mo–H_ad(+1) ended with other moments in rev-vdW-DF2 than it started with.", "Fe_Mo–H_ad(0) is counted, in r²SCAN+rVV10 and the runs that start from it, with a net spin of 3 μB.", "Fe_Mo–H_ad(0) has opposed moments in HSE06, which favours them, so it may be a broken-symmetry stand-in for the true spin state. Its largest moment is 2.8 μB there, and 2.6 in r²SCAN+rVV10.", "Fe_Mo–H_ad(-1) has opposed moments in HSE06, which favours them, so it may be a broken-symmetry stand-in for the true spin state. Its largest moment is 2.8 μB there, and 2.2 in r²SCAN+rVV10.", "Fe_Mo–H_ad(-2) has opposed moments in HSE06, which favours them, so it may be a broken-symmetry stand-in for the true spin state. Its largest moment is 2.9 μB there, and 2.4 in r²SCAN+rVV10.", "In HSE06 the level to the charge +2 lies well inside the valence band, and isn't listed."], "host_values": {"lattice_constants_Å": {"HSE06": [3.512], "r²SCAN+rVV10": [3.54], "rev-vdW-DF2": [3.538]}, "bonds_in_HSE06_Å": {"Mo–Te": [2.7]}, "band_gap_eV": {"HSE06": 1.57, "screened hybrid": 1.9, "r²SCAN+rVV10": 1.17, "rev-vdW-DF2": 1.11, "r²SCAN+rVV10 with spin–orbit coupling": 1.04, "G₀W₀ from r²SCAN, on HSE06's structure": 1.67}, "valence_band_from_the_vacuum_eV": {"HSE06": -5.22, "screened hybrid": -5.4, "r²SCAN+rVV10": -5.08, "rev-vdW-DF2": -5.08, "r²SCAN+rVV10 with spin–orbit coupling": -4.95}, "static_screening_length_in_r²SCAN+rVV10_Å": 67.6, "carriers_trapped_by_the_perfect_sheet": {"about": "In the same cells and methods, the sheet with no defect was searched for a pair of holes or of electrons that traps itself, from joined atoms and broken bonds, and in HSE06 for a single carrier, from a few distortions. A positive depth means that they are lower trapped than in the band, and a negative one that the state is metastable. No barrier to trapping was calculated, and none of this was checked against a measurement.", "states": [{"carriers": "an electron", "structure_in_HSE06": "No bond is made or broken. The largest moment is 0.78 μB, on Mo.", "transition": "(0/-1)", "below_the_conduction_band_eV": {"HSE06": -0.06, "screened hybrid": 0.02}}, {"carriers": "two electrons", "structure_in_HSE06": "No bond is made or broken. The largest moment is 0.80 μB, on Mo.", "transition": "(0/-2)", "below_the_conduction_band_eV": {"HSE06": -0.33, "screened hybrid": -0.24}}]}, "formation_energy_eV_per_formula_unit": {"HSE06": -1.0, "r²SCAN+rVV10": -0.66, "rev-vdW-DF2": -0.53}}, "formation_energy_when_neutral_eV": {"caution": "Some of these results are doubtful; see the notes after them.", "from bcc Fe, H₂ gas and bcc Mo": {"HSE06": 2.54, "r²SCAN+rVV10": 2.58, "rev-vdW-DF2": 2.46}, "on the two limits": "They are lower bounds, since a guest's own compounds with the host's elements may form first, which can raise them by several eV.", "Mo-rich, with Fe from bcc Fe and H from H₂ gas": {"HSE06": 2.54, "r²SCAN+rVV10": 2.58, "rev-vdW-DF2": 2.46}, "Te-rich, with Fe from bcc Fe and H from H₂ gas": {"HSE06": 1.54, "r²SCAN+rVV10": 1.92, "rev-vdW-DF2": 1.93}, "notes_on_the_results": {"caution": ["At the charge 0, r²SCAN+rVV10 has another shape or spin than HSE06, and rev-vdW-DF2 starts from that. At the charge 0 the same atoms were 0.3 eV lower as another defect, in HSE06, which isn't counted."]}}, "energy_to_part_it_into_its_two_neutral_defects_eV": {"HSE06": 1.27, "r²SCAN+rVV10": 0.93, "rev-vdW-DF2": 0.64}, "charge_with_the_Fermi_level_at_mid_gap": {"HSE06": "0 or -1", "screened hybrid": "0", "r²SCAN+rVV10": "0", "rev-vdW-DF2": "0"}, "charges_stable_within_the_gap": {"HSE06": [1, 0, -1], "screened hybrid": [1, 0, -1]}, "charge_transition_levels": [{"transition": "(+1/0)", "caution": "Some of these results are doubtful; see the notes after them.", "from_the_vacuum_eV": {"HSE06": -4.9, "screened hybrid": -4.85, "r²SCAN+rVV10": -4.94, "rev-vdW-DF2": -4.77, "r²SCAN+rVV10 with spin–orbit coupling": -4.92}, "above_the_valence_band_eV": {"HSE06": 0.31, "screened hybrid": 0.55, "r²SCAN+rVV10": 0.13, "rev-vdW-DF2": 0.31, "r²SCAN+rVV10 with spin–orbit coupling": 0.03}, "below_the_conduction_band_eV": {"HSE06": 1.26, "screened hybrid": 1.36, "r²SCAN+rVV10": 1.04, "rev-vdW-DF2": 0.8, "r²SCAN+rVV10 with spin–orbit coupling": 1.01}, "notes_on_the_results": {"caution": ["At the charge 0, r²SCAN+rVV10 has another shape or spin than HSE06, and rev-vdW-DF2 starts from that. At the charge +1 the same atoms were 0.8 eV lower as another defect, in r²SCAN+rVV10's rough search, which isn't counted. At the charge 0 the same atoms were 0.3 eV lower as another defect, in HSE06, which isn't counted."]}}, {"transition": "(0/-1)", "caution": "Some of these results are doubtful; see the notes after them.", "from_the_vacuum_eV": {"HSE06": -4.36, "screened hybrid": -4.29, "r²SCAN+rVV10": -4.31, "rev-vdW-DF2": -4.41, "r²SCAN+rVV10 with spin–orbit coupling": -4.29}, "above_the_valence_band_eV": {"HSE06": 0.86, "screened hybrid": 1.11, "r²SCAN+rVV10": 0.77, "rev-vdW-DF2": 0.67, "r²SCAN+rVV10 with spin–orbit coupling": 0.66}, "below_the_conduction_band_eV": {"HSE06": 0.71, "screened hybrid": 0.8, "r²SCAN+rVV10": 0.41, "rev-vdW-DF2": 0.44, "r²SCAN+rVV10 with spin–orbit coupling": 0.38}, "notes_on_the_results": {"caution": ["At the charge 0, r²SCAN+rVV10 has another shape or spin than HSE06, and rev-vdW-DF2 starts from that. At the charge 0 the same atoms were 0.3 eV lower as another defect, in HSE06, which isn't counted. At the charge -1 the same atoms were 0.4 eV lower as another defect, in r²SCAN+rVV10's rough search, which isn't counted."]}}, {"transition": "(-1/-2)", "caution": "Some of these results are doubtful; see the notes after them.", "from_the_vacuum_eV": {"HSE06": -3.46, "screened hybrid": -3.34, "r²SCAN+rVV10": -3.36, "rev-vdW-DF2": -3.31, "r²SCAN+rVV10 with spin–orbit coupling": -3.35}, "above_the_valence_band_eV": {"HSE06": 1.76, "screened hybrid": 2.06, "r²SCAN+rVV10": 1.71, "rev-vdW-DF2": 1.77, "r²SCAN+rVV10 with spin–orbit coupling": 1.59}, "below_the_conduction_band_eV": {"HSE06": -0.19, "screened hybrid": -0.15, "r²SCAN+rVV10": -0.54, "rev-vdW-DF2": -0.66, "r²SCAN+rVV10 with spin–orbit coupling": -0.56}, "notes_on_the_results": {"caution": ["In HSE06 and the screened hybrid the perfect sheet's own level for trapped electrons is deeper than this one or within 0.2 eV of it, so in this step the defect holds them little better, if at all. At the charge -1 the same atoms were 0.4 eV lower as another defect, in r²SCAN+rVV10's rough search, which isn't counted. At the charge -2 the same atoms were 0.3 eV lower as another defect, in r²SCAN+rVV10's rough search, though against the neutral state the counted one then gained most of that in the main cell."]}}], "agreement_of_the_methods": "HSE06, r²SCAN+rVV10 and rev-vdW-DF2 agree on the sign of the formation energy from the elements, and span 0.12 eV, or 5% of the largest. HSE06, screened hybrid, r²SCAN+rVV10 and rev-vdW-DF2 agree on its charge at mid-gap, though a level lies close to there. From the vacuum, the 4 functionals' (+1/0) levels span 0.17 eV, or 11% of HSE06's gap. From the vacuum, the 4 functionals' (0/-1) levels span 0.12 eV, or 8% of HSE06's gap. From the vacuum, the 4 functionals' (-1/-2) levels span 0.15 eV, or 10% of HSE06's gap.", "states": [{"charge": 1, "method": "HSE06", "net_spin_μB": 0, "structure": "One Fe lies 0.20 Å along the normal and 0.44 Å sideways from a site of Mo, with 5 Te at 2.57 (×2), 2.61 (×2) and 2.69 Å and 2 Mo at 3.24 Å. From it, that site's other neighbours are 1 Te at 3.38 Å. One H lies 1.32 Å beyond the sheet's outer plane of atoms, leaning from its nearest atom, with 1 Te at 1.69 Å. The Fe and the H are 5.06 Å apart.", "largest_moments_μB": ["Fe 2.74", "Mo -0.51", "Mo -0.51", "Mo -0.40", "Mo -0.40", "Mo -0.36", "Mo -0.36"], "Bader_charges_e": ["Fe +0.53", "H -0.23"], "one_electron_levels_in_the_gap_eV": {"HSE06": ["0.94: up, empty, 65% on Mo, 32% on Te", "0.97: up, empty, 69% on Mo, 27% on Te", "1.08: up, empty, 57% on Mo, 37% on Te, 6% on Fe", "1.26: up, empty, 67% on Te, 18% on Mo, 16% on Fe", "1.20: down, empty, 74% on Mo, 23% on Te", "1.40: down, empty, 60% on Mo, 33% on Te, 7% on Fe", "1.56: down, empty, 61% on Mo, 37% on Te"], "r²SCAN+rVV10 with spin–orbit coupling": ["0.44 (×2): empty", "0.71: empty", "0.82: empty", "0.89: empty", "1.00: empty"]}, "charge_correction_eV": 0.66, "nearest_atoms": ["Fe 1.63 0.94 -0.20", "H -1.63 -0.94 3.19", "Te -0.63 -0.36 1.95", "Te -0.43 -0.25 -1.45", "Te 3.11 -0.36 -1.85", "Te 1.24 2.87 -1.85", "Te 1.27 2.74 1.67", "Te 3.00 -0.27 1.67", "Te -4.13 -0.31 1.90", "Te -2.33 -3.42 1.90", "Mo 4.86 0.70 -0.07", "Mo 3.03 3.86 -0.07", "Mo -0.57 -2.45 0.14", "Mo -2.40 0.73 0.14", "Mo 3.03 -2.40 0.00", "Mo -0.56 3.83 -0.01", "Te 4.78 2.76 -1.84", "Te -2.27 2.80 1.85", "Te 1.29 -3.37 1.85", "Te 4.76 2.75 1.71", "Mo -4.01 -2.31 0.07"], "next_states_found": [{"higher_by_eV": {"HSE06": 0.11}, "net_spin_μB": 2, "structure": "One Fe lies 0.21 Å along the normal and 0.52 Å sideways from a site of Mo, with 5 Te at 2.55, 2.58 (×2), 2.62 and 2.70 Å and 2 Mo at 3.15 and 3.20 Å. From it, that site's other neighbours are 1 Te at 3.44 Å. One H lies 1.35 Å beyond the sheet's outer plane of atoms, leaning from its nearest atom, with 1 Te at 1.69 Å. The Fe and the H are 5.10 Å apart. Its moments are opposed (a broken-symmetry state), so this isn't a true gap between multiplets."}, {"higher_by_eV": {"HSE06": 0.19}, "net_spin_μB": 4, "structure": "One Fe lies 0.21 Å along the normal and 0.59 Å sideways from a site of Mo, with 5 Te at 2.56 (×2), 2.59 (×2) and 2.72 Å and 2 Mo at 3.10 Å. From it, that site's other neighbours are 1 Te at 3.49 Å. One H lies 1.37 Å beyond the sheet's outer plane of atoms, leaning from its nearest atom, with 1 Te at 1.69 Å. The Fe and the H are 5.14 Å apart."}]}, {"charge": 0, "method": "HSE06", "net_spin_μB": 1, "structure": "One Fe lies 0.21 Å along the normal and 0.51 Å sideways from a site of Mo, with 5 Te at 2.56 (×2), 2.60 (×2) and 2.71 Å and 2 Mo at 3.19 and 3.24 Å. From it, that site's other neighbours are 1 Te at 3.41 Å. One H lies 1.32 Å beyond the sheet's outer plane of atoms, leaning from its nearest atom, with 1 Te at 1.69 Å. The Fe and the H are 5.08 Å apart.", "largest_moments_μB": ["Fe 2.76", "Mo 0.71", "Mo -0.56", "Mo -0.51", "Mo -0.47", "Mo -0.40", "Mo -0.38"], "Bader_charges_e": ["Fe +0.53", "H -0.24"], "one_electron_levels_in_the_gap_eV": {"HSE06": ["0.22: up, filled, 64% on Mo, 32% on Te", "0.98: up, empty, 67% on Mo, 29% on Te", "1.20: up, empty, 56% on Mo, 38% on Te, 6% on Fe", "1.31: up, empty, 67% on Te, 16% on Fe, 16% on Mo", "0.16: down, filled, 67% on Mo, 29% on Te", "1.28: down, empty, 69% on Mo, 28% on Te", "1.56: down, empty, 59% on Mo, 37% on Te"], "r²SCAN+rVV10 with spin–orbit coupling": ["0.07: filled", "0.12: filled", "0.65: empty", "0.81 (×2): empty", "0.86: empty", "0.97: empty"]}, "nearest_atoms": ["Fe 1.65 0.93 -0.21", "H -1.65 -0.93 3.18", "Te -0.67 -0.34 1.93", "Te -0.47 -0.22 -1.44", "Te 3.10 -0.37 -1.88", "Te 1.18 2.86 -1.83", "Te 1.21 2.71 1.64", "Te 2.98 -0.28 1.67", "Te -2.37 -3.42 1.89", "Te -4.20 -0.32 1.90", "Mo 4.83 0.65 -0.08", "Mo 2.97 3.88 -0.07", "Mo -2.49 0.71 0.14", "Mo -0.61 -2.43 0.13", "Mo 2.98 -2.40 -0.01", "Mo -0.62 3.86 0.00", "Te 4.72 2.74 -1.82", "Te 1.24 -3.36 1.84", "Te 4.70 2.73 1.68", "Te -2.33 2.80 1.84", "Mo -4.07 -2.33 0.07"], "next_states_found": [{"higher_by_eV": {"HSE06": 0.11}, "net_spin_μB": 3, "structure": "One Fe lies 0.14 Å along the normal and 0.53 Å sideways from a site of Mo, with 5 Te at 2.58 (×2), 2.60 (×2) and 2.73 Å and 2 Mo at 3.18 Å. From it, that site's other neighbours are 1 Te at 3.34 Å. One H lies 1.36 Å beyond the sheet's outer plane of atoms, leaning from its nearest atom, with 1 Te at 1.69 Å. The Fe and the H are 5.01 Å apart. Its moments are opposed (a broken-symmetry state), so this isn't a true gap between multiplets."}, {"higher_by_eV": {"HSE06": 0.12}, "net_spin_μB": 5, "structure": "One Fe lies 0.19 Å along the normal and 0.58 Å sideways from a site of Mo, with 5 Te at 2.56, 2.58 (×2), 2.61 and 2.74 Å and 2 Mo at 3.04 and 3.19 Å. From it, that site's other neighbours are 1 Te at 3.48 Å. One H lies 1.38 Å beyond the sheet's outer plane of atoms, leaning from its nearest atom, with 1 Te at 1.69 Å. The Fe and the H are 5.13 Å apart. Its moments are opposed (a broken-symmetry state), so this isn't a true gap between multiplets."}]}, {"charge": -1, "method": "HSE06", "net_spin_μB": 2, "structure": "One Fe lies 0.21 Å along the normal and 0.57 Å sideways from a site of Mo, with 5 Te at 2.56 (×2), 2.59 (×2) and 2.73 Å and 2 Mo at 3.18 Å. From it, that site's other neighbours are 1 Te at 3.43 Å. One H lies 1.33 Å beyond the sheet's outer plane of atoms, leaning from its nearest atom, with 1 Te at 1.69 Å. The Fe and the H are 5.11 Å apart.", "largest_moments_μB": ["Fe 2.77", "Mo 0.71", "Mo 0.71", "Mo -0.60", "Mo -0.60", "Mo -0.38", "Mo -0.38"], "Bader_charges_e": ["Fe +0.54", "H -0.26"], "one_electron_levels_in_the_gap_eV": {"HSE06": ["0.12: up, filled, 70% on Mo, 29% on Te", "0.37: up, filled, 62% on Mo, 33% on Te, 5% on Fe", "1.23: up, empty, 55% on Mo, 39% on Te, 6% on Fe", "1.38: up, empty, 66% on Te, 17% on Fe, 16% on Mo", "0.13: down, filled, 65% on Mo, 31% on Te", "0.21: down, filled, 68% on Mo, 28% on Te", "1.47: down, empty, 62% on Mo, 34% on Te"], "r²SCAN+rVV10 with spin–orbit coupling": ["0.01: filled", "0.12: filled", "0.19 (×2): filled", "0.29: filled", "0.90: empty"]}, "charge_correction_eV": 0.63, "nearest_atoms": ["Fe 1.65 0.95 -0.21", "H -1.65 -0.95 3.20", "Te -0.69 -0.40 1.91", "Te -0.47 -0.27 -1.41", "Te 1.15 2.85 -1.86", "Te 3.04 -0.42 -1.86", "Te 1.18 2.69 1.65", "Te 2.92 -0.32 1.65", "Te -2.44 -3.48 1.91", "Te -4.23 -0.38 1.91", "Mo 2.92 3.86 -0.08", "Mo 4.80 0.60 -0.08", "Mo -0.71 -2.51 0.14", "Mo -2.53 0.64 0.14", "Mo -0.64 3.84 -0.01", "Mo 3.00 -2.47 -0.01", "Te 4.67 2.70 -1.82", "Te 4.65 2.69 1.66", "Te 1.20 -3.41 1.83", "Te -2.35 2.75 1.83"], "next_states_found": [{"higher_by_eV": {"HSE06": 0.24}, "net_spin_μB": 6, "structure": "One Fe lies 0.15 Å along the normal and 0.58 Å sideways from a site of Mo, with 5 Te at 2.60, 2.63, 2.71 (×2) and 2.74 Å and 2 Mo at 3.03 and 3.21 Å. From it, that site's other neighbours are 1 Te at 3.39 Å. One H lies 1.37 Å beyond the sheet's outer plane of atoms, leaning from its nearest atom, with 1 Te at 1.69 Å. The Fe and the H are 5.03 Å apart. Its moments are opposed (a broken-symmetry state), so this isn't a true gap between multiplets."}, {"higher_by_eV": {"HSE06": 0.31}, "net_spin_μB": 4, "structure": "One Fe lies 0.14 Å along the normal and 0.44 Å sideways from a site of Mo, with 5 Te at 2.59 (×4) and 2.77 Å and 2 Mo at 3.25 and 3.27 Å. From it, that site's other neighbours are 1 Te at 3.25 Å. One H lies 1.34 Å beyond the sheet's outer plane of atoms, leaning from its nearest atom, with 1 Te at 1.69 Å. The Fe and the H are 4.89 Å apart. Its moments are opposed (a broken-symmetry state), so this isn't a true gap between multiplets."}]}, {"charge": -2, "method": "HSE06", "net_spin_μB": 3, "structure": "One Fe lies 0.23 Å along the normal and 0.51 Å sideways from a site of Mo, with 5 Te at 2.56, 2.58, 2.60 (×2) and 2.72 Å and 2 Mo at 3.21 and 3.29 Å. From it, that site's other neighbours are 1 Te at 3.41 Å. One H lies 1.33 Å beyond the sheet's outer plane of atoms, leaning from its nearest atom, with 1 Te at 1.70 Å. The Fe and the H are 5.10 Å apart.", "largest_moments_μB": ["Fe 2.90", "Mo 0.76", "Mo 0.75", "Mo -0.70", "Mo -0.63", "Mo 0.59", "Mo -0.43"], "Bader_charges_e": ["Fe +0.60", "H -0.27"], "one_electron_levels_in_the_gap_eV": {"HSE06": ["0.24: up, filled, 64% on Mo, 33% on Te", "0.36: up, filled, 62% on Mo, 35% on Te", "0.62: up, filled, 56% on Mo, 38% on Te, 6% on Fe", "1.51: up, empty, 66% on Te, 18% on Mo, 17% on Fe", "0.18: down, filled, 67% on Mo, 30% on Te", "0.24: down, filled, 59% on Mo, 33% on Te, 7% on Fe"], "r²SCAN+rVV10 with spin–orbit coupling": ["0.18: filled", "0.30 (×2): filled", "0.37: filled", "0.41: filled", "0.65: filled"]}, "charge_correction_eV": 2.57, "nearest_atoms": ["Fe 1.64 0.93 -0.24", "H -1.64 -0.93 3.19", "Te -0.69 -0.38 1.89", "Te -0.50 -0.27 -1.43", "Te 3.07 -0.42 -1.87", "Te 1.21 2.71 1.60", "Te 1.18 2.89 -1.86", "Te 2.94 -0.31 1.63", "Te -4.22 -0.36 1.91", "Te -2.44 -3.45 1.91", "Mo 4.83 0.65 -0.09", "Mo 3.00 3.92 -0.08", "Mo -2.54 0.63 0.13", "Mo -0.73 -2.49 0.13", "Mo 3.06 -2.48 -0.02", "Mo -0.61 3.92 -0.02", "Te 4.70 2.73 -1.83", "Te -2.30 2.76 1.80", "Te 1.22 -3.36 1.81", "Te 4.68 2.71 1.68"], "next_states_found": [{"higher_by_eV": {"HSE06": 0.11}, "net_spin_μB": 5, "structure": "One Fe lies 0.17 Å along the normal and 0.54 Å sideways from a site of Mo, with 5 Te at 2.66 (×3), 2.68 and 2.75 Å and 2 Mo at 3.17 Å. From it, that site's other neighbours are 1 Te at 3.35 Å. One H lies 1.33 Å beyond the sheet's outer plane of atoms, leaning from its nearest atom, with 1 Te at 1.70 Å. The Fe and the H are 5.01 Å apart. Its moments are opposed (a broken-symmetry state), so this isn't a true gap between multiplets."}, {"higher_by_eV": {"HSE06": 0.13}, "net_spin_μB": 1, "structure": "One Fe lies 0.22 Å along the normal and 0.62 Å sideways from a site of Mo, with 5 Te at 2.56, 2.58 (×2), 2.61 and 2.75 Å and 2 Mo at 3.20 Å. From it, that site's other neighbours are 1 Te at 3.48 Å. One H lies 1.33 Å beyond the sheet's outer plane of atoms, leaning from its nearest atom, with 1 Te at 1.70 Å. The Fe and the H are 5.16 Å apart. Its moments are opposed (a broken-symmetry state), so this isn't a true gap between multiplets."}]}], "lowest_neutral_shapes_of_the_search": [{"method": "r²SCAN+rVV10, roughly, in the small cell", "above_the_lowest_eV": 0.0, "net_spin_μB": 3, "structure": "One Fe lies 0.16 Å along the normal and 0.46 Å sideways from a site of Mo, with 5 Te at 2.57 (×2), 2.59 (×2) and 2.68 Å and 2 Mo at 3.24 Å. From it, that site's other neighbours are 1 Te at 3.30 Å. One H lies 1.34 Å beyond the sheet's outer plane of atoms, leaning from its nearest atom, with 1 Te at 1.70 Å. The Fe and the H are 4.99 Å apart."}, {"method": "r²SCAN+rVV10, roughly, in the small cell", "above_the_lowest_eV": 0.35, "net_spin_μB": 3, "structure": "One Fe lies on a site of Mo, with 6 Te at 2.61 (×3) and 2.62 (×3) Å. One H lies 0.02 Å beyond the sheet's outer plane of atoms, in line with a site of Mo along the normal, with 1 Mo at 1.72 Å. The Fe and the H are 4.20 Å apart."}, {"method": "r²SCAN+rVV10, roughly, in the small cell", "above_the_lowest_eV": 0.68, "net_spin_μB": 5, "structure": "One Fe lies 0.25 Å sideways from a site of Mo, with 6 Te at 2.60 (×2), 2.65 (×2) and 2.83 (×2) Å and 1 Mo at 3.37 Å. One H lies 0.02 Å beyond the sheet's outer plane of atoms, in line with a site of Mo along the normal, with 1 Mo at 1.72 Å. The Fe and the H are 4.22 Å apart."}], "the_same_neutral_atoms_as_another_defect": {"lower_by_eV": {"HSE06": 0.33, "r²SCAN+rVV10": 0.55}, "method": "HSE06", "net_spin_μB": 3, "structure": "One Fe lies 0.16 Å sideways from a site of Mo, with 6 Te at 2.59 (×2) and 2.67 (×4) Å. One H lies in the sheet's middle plane, bridging two atoms, with 2 Mo at 1.88 Å. The Fe and the H are 2.55 Å apart."}, "run_times": ["r²SCAN+rVV10 single point in our DFT code (36 atoms): 14 s on 4 vCPUs (AMD EPYC).", "r²SCAN+rVV10 rough relaxations of the search, up to eight in turn, in our DFT code, 22 runs (37 atoms): 114 to 2,472 s each on 4 vCPUs (AMD EPYC, AMD EPYC 9755).", "relaxations with a learned potential, and not DFT (37 atoms): 10 s on one shared H100.", "r²SCAN+rVV10 single point in our DFT code, 7 runs (108 to 109 atoms): 46 to 449 s each on 16 vCPUs (AMD EPYC, AMD EPYC 9755, Intel Xeon 6975P-C).", "r²SCAN+rVV10 relaxation in our DFT code, 23 runs (109 atoms): 191 to 1,527 s each on 16 vCPUs (AMD EPYC, AMD EPYC 9755, Intel Xeon 6975P-C).", "HSE06 single point in our DFT code (108 atoms): 408 s on 16 vCPUs (AMD EPYC).", "HSE06 relaxation in our DFT code, 28 runs (109 atoms): 30 to 77 s each on one H100.", "r²SCAN+rVV10 search for a lower electronic state in our DFT code, 6 runs (109 atoms): 924 to 1,823 s each on 16 vCPUs (AMD EPYC 9755, Intel Xeon 6975P-C).", "HSE06 search for a lower electronic state in our DFT code, 6 runs (109 atoms): 89 to 294 s each on one H100.", "screened hybrid single point in our DFT code (108 atoms): 43 s on one H200.", "screened hybrid single point with a search for a lower electronic state in our DFT code, 5 runs (109 atoms): 154 to 252 s each on one H100.", "rev-vdW-DF2 single point in our DFT code (108 atoms): 52 s on 16 vCPUs (AMD EPYC).", "rev-vdW-DF2 relaxation with a search for a lower electronic state in our DFT code, 5 runs (109 atoms): 430 to 1,414 s each on 16 vCPUs (AMD EPYC 9755, Intel Xeon 6975P-C).", "r²SCAN+rVV10 spin–orbit single point in our DFT code (108 atoms): 17 s on one H100.", "r²SCAN+rVV10 spin–orbit single point with a search for a lower electronic state in our DFT code, 5 runs (109 atoms): 65 to 132 s each on one H100."]}